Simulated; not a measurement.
{"formula": "BaYPt2", "space_group": "P4/mmm", "property": "optical response and colour of a metal", "method": {"name": "r²SCAN", "program": "dft", "known_error": "In our tests on 21 metals, its reflectance near 633 nm missed the measured one by 4 percentage points in the median, but by 19 to 28 in copper, TiN and AuAl₂, and in an earlier test by 38 in VN."}, "notes": ["The spectrum is that of independent particles, without local fields or spin–orbit coupling. The free electrons' damping isn't calculated, but taken as 0.1 eV. The transitions between bands are smeared by 0.1 eV, and their lifetimes, which would smooth peaks and dips, are left out.", "A reflectance is a flat surface's at normal incidence, and the colour is that of its mirror reflection in daylight. They and ε are means over polarisations. The film is free-standing and has that mean ε, and the sunlight is AM1.5G. The sphere is far smaller than the wavelength, and a value for a range is a mean over photon energy.", "The lowest plasmon is taken as the first energy at which ε₁ rises through zero with an ε₂ under 2, or under 5 if that zero is sharp. The strongest peak of energy loss can lie far higher. Over 8 eV ε₁ often grazes zero, so the plasmon can be many eV wide, and another zero could have counted. Its energy hasn't been tested against measurement."], "structure": {"cell": {"a": 3.605, "c": 7.506}, "sites": [["Ba", "1a", 0, 0, 0], ["Y", "1b", 0, 0, 0.5], ["Pt", "2h", 0.5, 0.5, 0.2996]], "relaxed_in": "r²SCAN", "starting_structure": "a calculated one from the Alexandria database"}, "values": {"unscreened_plasma_energy_of_free_electrons_eV": 4.75, "least_unscreened_plasma_energy_over_polarisations_eV": 3.84, "polarisation_of_plasmon_and_onset": "across c", "lowest_plasmon_eV": 10.41, "interband_onset_eV": null, "reflectance_percent": {"450 nm": 53, "550 nm": 49, "633 nm": 49, "650 nm": 49}, "permittivity_at_633_nm": {"ε1": 4.6, "ε2": 19}, "interband_ε2": {"0.5 eV": 14, "0.75 eV": 11, "1 eV": 6.8, "1.25 eV": 7.2, "1.5 eV": 16, "2 eV": 18, "3 eV": 12, "5 eV": 7.9}, "colour_CIELAB": {"L*": 76, "a*": 1, "b*": -3, "C*": 3}, "sunlight_absorbed_by_an_opaque_piece_percent": 47, "daylight_through_a_10_nm_film_percent": 24, "width_of_hyperbolic_range_eV": 0.0, "absorption_of_a_small_sphere_in_water_um2_per_um3": {"400 to 700 nm": 15, "700 to 1350 nm": 7.9}, "mean_interband_ε2_from_800_to_2500_nm": 10}, "ground_state": {"method": "r²SCAN", "program": "dft", "energy_above_hull_meV_per_atom": 74, "magnetic_order": "none"}, "notes_on_the_results": {"notes": ["The free electrons' plasma energy is 4.75 eV (5.1 across c and 3.8 along c). The plasmon is given for light polarised across c, where the crystal conducts best. That polarisation's ε₁ first rises through zero at 1.16 eV, but with an ε₂ of 5.5 that is too damped to count as a plasmon. The lowest zero that is sharp, or has little loss, is the plasmon at 10.41 eV.", "Up to 8 eV, the mean ε₂ of the transitions between bands has local peaks of 19 at 1.8 eV and 8.2 at 5.2 eV. For light polarised across c, the ε₂ of the transitions between bands is already over 1 at 0.3 eV, the lowest energy that is looked at, so no onset is given. A clear window, in which it stays under 1 just above the plasmon, is looked for only where the plasmon lies under 5 eV.", "At 633 nm, depending on the polarisation, it reflects 48% across c and 52% along c, a contrast of 4 points.", "Between 0.5 and 5 eV, a small sphere of it in water absorbs with its most prominent peak at 1.11 eV, where its cross-section for each volume is 20 μm² per μm³ and ε is −3.5 + 5.0i for the polarisation that absorbs most. By 5 eV that cross-section has risen further, to 51. The sphere's plasmon needs ε₁ near −3.5 and a small ε₂.", "From 4.16 eV to 4.37 eV, ε₁ is negative for one polarisation and positive for another, and that is the widest of several such stretches. But to count as hyperbolic it has to be larger in size than ε₂ in both, and no such range is 0.05 eV wide. Within that stretch it comes nearest at 4.22 eV, where ε is −0.50 + 6.6i across c and 0.44 + 4.8i along c."]}, "run_times": {"this_property": ["r²SCAN single point with independent-particle optics (4 atoms, 576 k-points, 80 bands, k·p interpolation between the k-points): 25 s on 4 vCPUs (AMD EPYC)."]}}